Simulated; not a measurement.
{"formula": "Ca4AgAu5", "space_group": "P4/mmm", "property": "Bader charges", "method": {"name": "r²SCAN, with Bader's analysis of the density", "program": "our DFT code", "known_error": "In our tests on over 100 crystals, our DFT code's and VASP's mean charges of an element differed by 0.01 e in the median, and by about 0.3 e at most, in perchlorates, where our DFT code's match a calculation with all the electrons."}, "notes": ["Sites are numbered by element in the order of the structure's list, and are given only where an element's atoms differ by 0.05 e or more.", "A Bader charge is not an oxidation state: in a salt it's usually smaller, and in an alloy it also counts how the atoms share the space.", "Our own script averages the atoms' charges, and gives any maximum of the density on a bond between two like atoms of a non-metal or metalloid to those atoms.", "Electrons between the atoms, as in an electride, count as an atom's unless the density has a maximum there.", "The values leave out spin–orbit coupling."], "values": {"mean_charges_e": {"Ca": 1.4, "Ag": 0.1, "Au": -1.14}, "charges_of_unlike_sites_e": {"Au1": -1.37, "Au2": -0.83, "Au3": -1.33}, "mean_basin_volumes_Å3": {"Ca": 13.5, "Ag": 17.9, "Au": 30.1}}, "structure": {"cell": {"a": 3.609, "c": 17.058}, "sites": [["Ca", "2g", 0, 0, 0.1822], ["Ca", "2g", 0, 0, 0.3944], ["Ag", "1a", 0, 0, 0], ["Au", "1d", 0.5, 0.5, 0.5], ["Au", "2h", 0.5, 0.5, 0.084], ["Au", "2h", 0.5, 0.5, 0.2882]], "relaxed_in": "r²SCAN", "starting_structure": "a calculated one from the Alexandria database"}, "ground_state": {"method": "r²SCAN", "program": "our DFT code", "energy_above_hull_meV_per_atom": 55, "magnetic_order": "none"}, "run_times": {"this_property": ["Our DFT code, r²SCAN single point with Bader charges (10 atoms, 392 k-points): 24 s on 4 vCPUs (AMD EPYC)."]}}